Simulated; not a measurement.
{"formula": "La3NiSi3", "space_group": "Imm2", "property": "Bader charges", "method": {"name": "r²SCAN, with Bader's analysis of the density", "program": "our DFT code", "known_error": "In our tests on over 100 crystals, our DFT code's and VASP's mean charges of an element differed by 0.01 e in the median, and by about 0.3 e at most, in perchlorates, where our DFT code's match a calculation with all the electrons."}, "notes": ["Sites are numbered by element in the order of the structure's list, and are given only where an element's atoms differ by 0.05 e or more.", "A Bader charge is not an oxidation state: in a salt it's usually smaller, and in an alloy it also counts how the atoms share the space.", "Our own script averages the atoms' charges, and gives any maximum of the density on a bond between two like atoms of a non-metal or metalloid to those atoms.", "Electrons between the atoms, as in an electride, count as an atom's unless the density has a maximum there."], "caution": "The crystal's structure or ground state is in some doubt; see the notes after the results.", "structure": {"cell": {"a": 4.088, "b": 4.414, "c": 18.307}, "sites": [["La", "2a", 0, 0, 0], ["La", "2a", 0, 0, 0.3647], ["La", "2b", 0, 0.5, 0.6797], ["Ni", "2b", 0, 0.5, 0.1131], ["Si", "2a", 0, 0, 0.5499], ["Si", "2a", 0, 0, 0.8166], ["Si", "2b", 0, 0.5, 0.2373]], "relaxed_in": "r²SCAN", "starting_structure": "a calculated one from the Materials Project"}, "values": {"mean_charges_e": {"La": 1.33, "Ni": -0.8, "Si": -1.06}, "charges_of_unlike_sites_e": {"La1": 1.25, "La2": 1.25, "La3": 1.48, "Si1": -1.23, "Si2": -1.21, "Si3": -0.74}, "mean_basin_volumes_Å3": {"La": 24.3, "Ni": 17.8, "Si": 24.8}}, "ground_state": {"method": "r²SCAN", "program": "our DFT code", "energy_above_hull_meV_per_atom": 27, "magnetic_order": "ferromagnetic", "kind_of_order_is_decided_in_this_method": false}, "notes_on_the_results": {"notes": ["The remaining notes are on the crystal's structure and ground state.", "Learned potentials relaxed some other structures of this formula and put them higher, and DFT didn't calculate them, so one may still be lower.", "The magnetic order is undecided, since a rougher run with opposed spins, which are slight within the atomic spheres, ended near or below parallel spins and wasn't followed up. DFT often gives a metal weak moments that the real one lacks, so this one's may not be real."]}, "run_times": {"this_property": ["Our DFT code, r²SCAN single point with Bader charges, 2 runs (7 atoms, 512 k-points, spin-polarised): 42 to 80 s each on 16 vCPUs (AMD EPYC)."]}}